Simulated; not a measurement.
{"formula": "FeRu6Al5", "space_group": "Immm", "property": "Mössbauer parameters", "of": {"nucleus": "99Ru"}, "method": {"name": "r²SCAN", "program": "dft", "known_error": "In our tests its isomer shifts missed 11 measured ones by 0.06 mm/s on average, of a range of 1.9."}, "notes": ["The parameters are for atoms at rest. Velocities are for the γ ray of 89.4 keV. The coupling is eQVzz, for the excited level's tabulated quadrupole moment Q of +231 mb (Stone, IAEA, INDC(NDS)-0833, 2021). A site's number counts its element's sites in the structure's order.", "The hyperfine field rests on the calculated magnetic order, leaves out its orbital and dipolar parts, which can be as large, and isn't given as a value. In our tests on two oxides, with parallel spins, it was 0.9 and 2.9 times the measured one.", "The isomer shift is against Ru metal, from the density at the nucleus by a straight line that is fitted to the measured shifts of 11 sites. Four of those are complex ions, which we calculated in salts of our own choice. We haven't compared this nucleus's calculated couplings with measured ones.", "The gradients are those of the magnetic state, whose order, uneven filling of the orbitals or slight distortion can give a site a gradient or an asymmetry that the structure's symmetry forbids.", "Where the asymmetry is near 1, the signs and Vzz's axis say little.", "The remaining notes are on the crystal's structure and ground state.", "r²SCAN puts the magnetic metals Cr, Fe and Co too low in energy beside many of their compounds, so one that has been made can seem unstable, most of all where that element is among its competing phases.", "r²SCAN can give a metal moments that are too large, or that the real one lacks, and can choose the wrong order."], "values": {"sites": {"Ru1": {"isomer_shift_mm_per_s": -0.31, "quadrupole_coupling_mm_per_s": -0.19, "Vzz_1e21_V_per_m2": -2.42, "asymmetry": 0.9, "Vzz_axis": "along c", "contact_hyperfine_field_T": null}, "Ru2": {"isomer_shift_mm_per_s": -0.36, "quadrupole_coupling_mm_per_s": 0.19, "Vzz_1e21_V_per_m2": 2.45, "asymmetry": 0.04, "Vzz_axis": "along its bonds to Al and Fe", "contact_hyperfine_field_T": null}}, "mean_isomer_shift_mm_per_s": -0.34}, "structure": {"cell": {"a": 4.21, "b": 5.951, "c": 12.621}, "sites": [["Fe", "2a", 0, 0, 0], ["Ru", "4h", 0, 0.2527, 0.5], ["Ru", "8l", 0, 0.2485, 0.1651], ["Al", "2d", 0.5, 0, 0.5], ["Al", "4i", 0, 0, 0.3329], ["Al", "4j", 0.5, 0, 0.1663]], "relaxed_in": "r²SCAN", "starting_structure": "a calculated one from the Alexandria database"}, "ground_state": {"method": "r²SCAN", "program": "dft", "energy_above_hull_meV_per_atom": 6, "magnetic_order": "antiferromagnetic"}, "notes_on_the_results": {"notes": ["At Ru1 the calculation gives a contact hyperfine field of size 0.6 T.", "At Ru2 the calculation gives a contact hyperfine field of size 2.0 T.", "By Löwdin's projections, Ru1's d orbitals hold 7.55 electrons, and dxy + dx²−y² − (dxz + dyz)/2 − dz² is −0.12, with z along the axis of Vzz; Ru2's d orbitals hold 7.58 electrons, and dxy + dx²−y² − (dxz + dyz)/2 − dz² is +0.11, with z along the axis of Vzz. These counts move charge from anions to cations, so they compare only between sites with like neighbours, and to about 0.03 electron. A positive imbalance makes Vzz more positive, but uneven p orbitals, which aren't counted, often outweigh it."]}, "run_times": {"this_property": ["r²SCAN single point with electric field gradients, 2 runs (24 atoms, spin-polarised): 60 s (288 k-points) and 96 s (600 k-points) on 16 vCPUs (AMD EPYC).", "r²SCAN single point (24 atoms, 288 k-points, spin-polarised): 67 s on 16 vCPUs (AMD EPYC).", "Together these used 59 vCPU-minutes."]}}